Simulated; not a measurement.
{"formula": "Rb3K2TlBr6", "space_group": "C2/m", "property": "band gap", "method": {"name": "HSE06, without phonons or spin–orbit coupling, but for the values that name the coupling", "program": "dft", "known_error": "In our tests on ten halides of Tl or Pb, HSE06 without spin–orbit coupling missed the measured gap by 0.3 eV on average, either way."}, "notes": ["The change that spin–orbit coupling makes to the gap is from HSE06 made self-consistent with it.", "In our tests on five halides of Tl or Pb, HSE06's gap with the coupling was 0.4 to 1.0 eV narrower than the measured one.", "Coordinates of k are in the reciprocal axes of the conventional cell."], "structure": {"cell": {"a": 20.643, "b": 4.736, "c": 9.49, "beta": 103.11}, "sites": [["Rb", "2a", 0, 0, 0], ["Rb", "4i", 0.3349, 0, 0.6655], ["K", "4i", 0.3327, 0, 0.1654], ["Tl", "2c", 0, 0, 0.5], ["Br", "4i", 0.1656, 0, 0.5928], ["Br", "4i", 0.1692, 0, 0.0774], ["Br", "4i", 0.496, 0, 0.2527]], "relaxed_in": "r²SCAN+rVV10", "starting_structure": "a calculated one from the Alexandria database"}, "values": {"band_gap_eV": 4.75, "gap_type": "direct", "valence_top_at": "zone-boundary point k = (1, 0, −0.5)", "conduction_bottom_at": "zone-boundary point k = (1, 0, −0.5)", "least_direct_gap_eV": 4.75, "band_gap_with_spin_orbit_eV": 4.46, "least_direct_gap_with_spin_orbit_eV": 4.46}, "ground_state": {"method": "r²SCAN+rVV10", "program": "dft", "energy_above_hull_meV_per_atom": 10, "band_gap_eV": 4.22, "band_gap_with_spin_orbit_eV": 3.92, "magnetic_order": "none"}, "run_times": {"this_property": ["HSE06 single point with band energies (12 atoms, 15 k-points, bands at 8 k-points): 14 s on 16 vCPUs (AMD EPYC).", "HSE06 single point (12 atoms, 10 k-points): 5 s on 16 vCPUs (AMD EPYC).", "HSE06+SOC single point (12 atoms, 10 k-points): 2.0 min on 16 vCPUs (Intel Xeon).", "Together these used 37 vCPU-minutes."]}}